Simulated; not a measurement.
{"formula": "NbAl3", "space_group": "I4/mmm", "property": "shifts of the vibrations at Γ with pressure", "method": {"name": "harmonic modes at Γ, from force constants by perturbation theory in r²SCAN, in cells with 2% less and more volume, with the shape and atoms relaxed", "program": "The DFT code, with our own scripts for the modes and their slopes", "known_error": "In our only test on a metal, Sb, the slope was nearly twice the measured one, while in 14 insulators without moments, half of 62 measured slopes, all under 10 cm⁻¹ per GPa, were met within 0.4."}, "notes": ["A Grüneisen parameter is −d ln ν/d ln V, and a slope is that times the frequency over the bulk modulus, both at zero pressure and 0 K.", "In our tests, two codes' Grüneisen parameters differed by up to 0.15 for lines above 170 cm⁻¹, and mostly by up to 0.4 for those from 90 to 150, and none under 90 was compared.", "The k-points can move a metal's low modes far: in our tests a denser mesh raised one by half in one metal, and made a large imaginary one real in another."], "caution": "Some of these results are doubtful; see the notes after them.", "values": {"highest_mode_slope_cm-1_per_GPa": 4.1, "highest_mode_gruneisen_parameter": 1.54, "least_gruneisen_parameter_of_modes_from_50_cm-1": 1.54, "modes": [{"frequency_cm-1": 175, "symmetry": "A2u", "allowed_in": "infrared", "gruneisen_parameter": 1.6, "slope_cm-1_per_GPa": 2.0, "kinetic_energy_and_motion": "Al 71%, Nb 29%"}, {"frequency_cm-1": 229, "symmetry": "Eu", "allowed_in": "infrared", "gruneisen_parameter": 1.66, "slope_cm-1_per_GPa": 2.8, "kinetic_energy_and_motion": "Al 73%, Nb 27%"}, {"frequency_cm-1": 285, "symmetry": "B1g", "allowed_in": "Raman", "gruneisen_parameter": 1.57, "slope_cm-1_per_GPa": 3.3, "kinetic_energy_and_motion": "Al 100%"}, {"frequency_cm-1": 322, "symmetry": "A2u", "allowed_in": "infrared", "gruneisen_parameter": 2.0, "slope_cm-1_per_GPa": 4.7, "kinetic_energy_and_motion": "Al 83%, Nb 17%"}, {"frequency_cm-1": 347, "symmetry": "Eu", "allowed_in": "infrared", "gruneisen_parameter": 1.57, "slope_cm-1_per_GPa": 4.0, "kinetic_energy_and_motion": "Al 81%, Nb 19%"}, {"frequency_cm-1": 366, "symmetry": "Eg", "allowed_in": "Raman", "gruneisen_parameter": 1.54, "slope_cm-1_per_GPa": 4.1, "kinetic_energy_and_motion": "Al 100%"}], "bulk_modulus_GPa": 136, "percent_change_of_axes_for_1_percent_of_volume": {"a": 0.33, "c": 0.35}}, "structure": {"cell": {"a": 3.834, "c": 8.577}, "sites": [["Nb", "2a", 0, 0, 0], ["Al", "2b", 0, 0, 0.5], ["Al", "4d", 0, 0.5, 0.25]], "relaxed_in": "r²SCAN", "starting_structure": "a calculated one from the Materials Project"}, "ground_state": {"method": "r²SCAN", "program": "dft", "energy_above_hull_meV_per_atom": 0, "magnetic_order": "none"}, "notes_on_the_results": {"notes": ["If it's really a metal, free electrons largely hide the infrared lines.", "A separate calculation of its harmonic spectrum, by frozen waves, found no imaginary mode at its own wavevectors."]}, "run_times": {"this_property": ["r²SCAN relaxation in a fixed cell, 5 runs (4 atoms, 3,456 k-points, 1 step): 3 to 8 s each on 16 vCPUs, summing to 24 s.", "r²SCAN DFPT Γ-point phonons with their ground state, 3 runs (4 atoms, 3,200 k-points): 72 s to 1.9 min each on 16 vCPUs, summing to 4.9 min.", "Together these used 85 vCPU-minutes."]}}